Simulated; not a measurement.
{"formula": "BeO", "space_group": "P6_3mc", "property": "a dopant's or impurity's charge states, levels and formation energy", "of": {"defect": "Zr on Be's site"}, "series": ["Guests on Be's site in BeO (P6_3mc)", "Zr on Be's site in different crystals"], "results": {"r²SCAN": {"method": {"name": "r²SCAN supercell at one k-point, searched from several starting structures in PBEsol, corrected for its size, and set against HSE06's band edges, with the energies of the states that are stable or nearly so from a larger supercell of 224 atoms", "program": "VASP 6.6.1 for the supercells and the alignment of the band edges, and our DFT code for the host's permittivities, gap in HSE06 and competing phases, with our own scripts for the search, the relaxations and the size correction", "known_error": "As it's run here, against 33 measured levels of 4d and 5d metals on a site (21 in Si or Ge), this method was 0.18 eV off on average, or 14% of the gap (35% at worst), and mostly too high, where guessing mid-gap is 26% off. Any that it didn't find in the gap (5) count as at its edge. That passed our mark. The tests of the method as it's run here weren't blind: the calculation, and our rules for which values count, were refined after results on those cases had been seen, though nothing was fitted to them. Formation energies were checked only for 8 interstitial 3d metals in Si, and were 0.43 eV (16%) from measured ones on average, and mostly too low.", "formation_energies": "They are VASP's, all lowered by 0.06 eV, which is our DFT code's difference from it on single points at a charge of +2, each with its own elements. That is because VASP's PAW files here are lighter. At a charge of −4 the shifted energy still lies about 0.13 eV above our DFT code's."}, "values": {"host_band_gap_in_HSE06_eV": 9.56, "stable_charges": [2, 1, 0, -1, -2, -4], "further_charges_may_be_stable": true, "transition_levels": [{"charges": "+2/+1", "above_valence_band_eV": 5.19, "below_conduction_band_eV": 4.38}, {"charges": "+1/0", "above_valence_band_eV": 6.42, "below_conduction_band_eV": 3.15}, {"charges": "0/-1", "above_valence_band_eV": 8.3, "below_conduction_band_eV": 1.26}, {"charges": "-1/-2", "above_valence_band_eV": 8.5, "below_conduction_band_eV": 1.06}, {"charges": "-2/-4", "above_valence_band_eV": 8.88, "below_conduction_band_eV": 0.69}], "formation_energy_with_fermi_level_at_valence_band_top_eV": {"+2": -4.41, "+1": 0.78, "0": 7.2, "-1": 15.5, "-2": 24.0, "-3": 32.94, "-4": 41.76}, "formation_energy_with_fermi_level_in_mid_gap_eV": 5.16, "growth_for_these_energies": {"favours_the_defect": "most", "chemical_potentials_from_elements_at_0_K_eV": {"Zr": -0.15, "Be": -0.28}, "in_equilibrium_with": ["solid ZrO (structure by analogy)"]}, "unpaired_electrons": {"+2": 0, "+1": 1, "0": 2, "-1": 1, "-2": 0, "-4": 0}, "capture_of_a_carrier": {"charge_before": 1, "captures": "hole", "zero_phonon_line_eV": 5.19, "relaxation_energy_eV": 1.13, "mean_phonon_energy_meV": 103, "huang_rhys_factor": 10.9, "classical_barrier_to_nonradiative_capture_eV": 3.66, "emission_peak_if_radiative_eV": 4.06, "emission_width_at_300_K_eV": 0.82}}, "bader_charges": {"method": "Bader's partition of r²SCAN's density in our DFT code, on VASP's structures and spins, in units of e. They are usually much smaller than formal charges.", "doubt": "For this defect, or for many in silicon, our DFT code warned of the partition, or left some electrons in basins without a nucleus. So all these charges may be far off.", "by_the_cell's_charge": {"+2": {"guest": 2.57, "atom_that_it_replaces": 1.76, "nearest_neighbours": [{"element": "O", "count": 4, "mean_charge": -1.55, "in_the_perfect_crystal": -1.76}]}, "+1": {"guest": 2.07, "atom_that_it_replaces": 1.76, "nearest_neighbours": [{"element": "O", "count": 4, "mean_charge": -1.63, "in_the_perfect_crystal": -1.76}]}, "0": {"guest": 1.55, "atom_that_it_replaces": 1.76, "nearest_neighbours": [{"element": "O", "count": 5, "mean_charge": -1.7, "in_the_perfect_crystal": -1.76}]}, "−1": {"guest": 0.93, "atom_that_it_replaces": 1.76, "nearest_neighbours": [{"element": "Be", "count": 2, "mean_charge": 1.7, "in_the_perfect_crystal": 1.76}, {"element": "O", "count": 5, "mean_charge": -1.7, "in_the_perfect_crystal": -1.76}]}, "−2": {"guest": 0.65, "atom_that_it_replaces": 1.76, "nearest_neighbours": [{"element": "Be", "count": 2, "mean_charge": 1.66, "in_the_perfect_crystal": 1.76}, {"element": "O", "count": 5, "mean_charge": -1.72, "in_the_perfect_crystal": -1.76}]}, "−4": {"guest": 1.43, "atom_that_it_replaces": 1.76, "nearest_neighbours": [{"element": "Be", "count": 3, "mean_charge": 1.64, "in_the_perfect_crystal": 1.76}, {"element": "O", "count": 4, "mean_charge": -1.66, "in_the_perfect_crystal": -1.76}]}}}, "second_code": {"method": "Our DFT code repeated the stable states in r²SCAN as single points on VASP's structures and spins, with its own PAW files and its own energies of the elements. It then searched each for a lower electronic state, with the spin free and the atoms held. The structures, the band edges, any change in a larger supercell and any hydrogen-like estimate are taken from the first calculation, so those aren't checked.", "levels_above_valence_band": {"(+2/+1)": {"VASP_eV": 5.19, "dft_eV": 5.18, "difference_as_percent_of_the_gap": -0.1}, "(+1/0)": {"VASP_eV": 6.42, "dft_eV": 6.41, "difference_as_percent_of_the_gap": -0.1}, "(0/−1)": {"VASP_eV": 8.3, "dft_eV": 8.29, "difference_as_percent_of_the_gap": -0.1}, "(−1/−2)": {"VASP_eV": 8.5, "dft_eV": 8.49, "difference_as_percent_of_the_gap": -0.2}, "(−2/−4)": {"VASP_eV": 8.88, "dft_eV": 8.84, "difference_as_percent_of_the_gap": -0.4}}, "formation_energy_from_the_elements_in_mid_gap": {"VASP_eV": 5.34, "dft_eV": 5.28, "difference_as_percent": -1.1}, "search_by_charge": {"+2": "It found no state more than 0.05 eV lower.", "+1": "It found no state more than 0.05 eV lower.", "0": "It found no state more than 0.05 eV lower.", "−1": "It found no state more than 0.05 eV lower.", "−2": "It found no state more than 0.05 eV lower.", "−4": "It found no state more than 0.05 eV lower."}}, "g0w0": {"method": "Our DFT code ran G₀W₀ from r²SCAN, without spin–orbit coupling, on the host's own cell, with a k-mesh of 5×5×3, and on the defect's closed shells, with the supercell's 104 sites and one k-point. A closed shell's quasiparticle gives the level with the atoms held, and our own code corrects that for the cell's size, taking its charge as a point. VASP's energy of the relaxation that follows is added where an electron leaves, and subtracted where one arrives. A level that takes several electrons at once is the mean of its steps. These levels weren't converged in the cell's size or checked against measurements, and a d or f level can depend strongly on the functional from which G₀W₀ starts.", "host's_gap_eV": 11.27, "levels": {"(+2/+1)": {"r²SCAN's_level_as_percent_of_HSE06's_gap": 54, "G₀W₀'s_level_above_its_valence_band_eV": 5.9, "as_percent_of_its_gap": 52, "steps": [{"from_charge": 2, "to_charge": 1, "G₀W₀'s_level_with_the_atoms_held_eV": 7.03, "r²SCAN's_relaxation_energy_eV": 1.16, "change_in_a_larger_supercell_eV": 0.03}]}, "(−1/−2)": {"r²SCAN's_level_as_percent_of_HSE06's_gap": 89, "G₀W₀'s_level_above_its_valence_band_eV": 9.37, "as_percent_of_its_gap": 83, "steps": [{"from_charge": -2, "to_charge": -1, "G₀W₀'s_level_with_the_atoms_held_eV": 8.41, "r²SCAN's_relaxation_energy_eV": 0.97, "change_in_a_larger_supercell_eV": -0.01}]}, "(−2/−4)": {"r²SCAN's_level_as_percent_of_HSE06's_gap": 93, "G₀W₀'s_level_above_its_valence_band_eV": 9.8, "as_percent_of_its_gap": 87, "steps": [{"from_charge": -2, "to_charge": -3, "G₀W₀'s_level_with_the_atoms_held_eV": 11.8, "r²SCAN's_relaxation_energy_eV": 1.81, "change_in_a_larger_supercell_eV": -0.1}, {"from_charge": -4, "to_charge": -3, "G₀W₀'s_level_with_the_atoms_held_eV": 8.04, "r²SCAN's_relaxation_energy_eV": 1.67, "change_in_a_larger_supercell_eV": -0.01}]}}}}, "HSE06": {"method": {"name": "HSE06 supercell at one k-point, with the atoms relaxed from where r²SCAN left them after a search in PBEsol, and corrected for its size, with r²SCAN's changes of energy in a larger supercell of 224 atoms", "program": "Our DFT code, after the semilocal runs in VASP 6.6.1, with our own scripts for the search, the relaxations and the size correction", "known_error": "As it's run here, against 33 measured levels of 4d and 5d metals on a site (21 in Si or Ge), this method was 0.12 eV off on average, or 10% of the gap (32% at worst), and mostly too high, where guessing mid-gap is 26% off. Any that it didn't find in the gap (6) count as at its edge. That passed our mark. The tests of the method as it's run here weren't blind: the calculation, and our rules for which values count, were refined after results on those cases had been seen, though nothing was fitted to them."}, "values": {"host_band_gap_eV": 9.56, "stable_charges": [2, 1, 0, -1, -2, -4], "further_charges_may_be_stable": true, "transition_levels": [{"charges": "+2/+1", "above_valence_band_eV": 5.0, "below_conduction_band_eV": 4.57}, {"charges": "+1/0", "above_valence_band_eV": 6.32, "below_conduction_band_eV": 3.25}, {"charges": "0/-1", "above_valence_band_eV": 8.13, "below_conduction_band_eV": 1.44}, {"charges": "-1/-2", "above_valence_band_eV": 8.34, "below_conduction_band_eV": 1.23}, {"charges": "-2/-4", "above_valence_band_eV": 8.66, "below_conduction_band_eV": 0.91}], "capture_of_a_carrier": {"charge_before": 1, "captures": "hole", "zero_phonon_line_eV": 5.0, "relaxation_energy_eV": 1.14, "mean_phonon_energy_meV": 103, "huang_rhys_factor": 11.0, "classical_barrier_to_nonradiative_capture_eV": 3.26, "emission_peak_if_radiative_eV": 3.86, "emission_width_at_300_K_eV": 0.82}}}, "DD-RSH-CAM": {"method": {"name": "DD-RSH-CAM supercell at one k-point, with the atoms relaxed from where r²SCAN left them after a search in PBEsol, and corrected for its size, with r²SCAN's changes of energy in a larger supercell of 224 atoms", "program": "Our DFT code, after the semilocal runs in VASP 6.6.1, with our own scripts for the search, the relaxations and the size correction", "known_error": "As it's run here, against 31 measured levels of 4d and 5d metals on a site (21 in Si or Ge), this method was 0.17 eV off on average, or 13% of the gap (32% at worst), and mostly too high, where guessing mid-gap is 25% off. Any that it didn't find in the gap (6) count as at its edge. That passed our mark. It gave no value for 2 more. The tests of the method as it's run here weren't blind: the calculation, and our rules for which values count, were refined after results on those cases had been seen, though nothing was fitted to them."}, "values": {"host_band_gap_eV": 11.66, "stable_charges": [2, 1, 0, -1, -2, -4], "further_charges_may_be_stable": true, "transition_levels": [{"charges": "+2/+1", "above_valence_band_eV": 6.37, "below_conduction_band_eV": 5.29}, {"charges": "+1/0", "above_valence_band_eV": 7.74, "below_conduction_band_eV": 3.92}, {"charges": "0/-1", "above_valence_band_eV": 9.67, "below_conduction_band_eV": 1.99}, {"charges": "-1/-2", "above_valence_band_eV": 9.87, "below_conduction_band_eV": 1.8}, {"charges": "-2/-4", "above_valence_band_eV": 10.03, "below_conduction_band_eV": 1.63}], "capture_of_a_carrier": {"charge_before": 1, "captures": "hole", "zero_phonon_line_eV": 6.37, "relaxation_energy_eV": 1.24, "mean_phonon_energy_meV": 105, "huang_rhys_factor": 11.9, "classical_barrier_to_nonradiative_capture_eV": 5.28, "emission_peak_if_radiative_eV": 5.13, "emission_width_at_300_K_eV": 0.87}}}}, "agreement": "The functionals r²SCAN, HSE06 and DD-RSH-CAM agree that this defect can turn positive (a donor level) or negative (an acceptor level), and that it is stable at a charge of +2, +1, 0, −1, −2 and −4. A level counts here however deep it is, and needn't dope the crystal. Further charges may be stable in each. Of the levels that can be compared, (−2/−4) differs most: r²SCAN, HSE06 and DD-RSH-CAM put it 93%, 91% and 86% of the way up their gaps, and differ by 7% of the gap. These results aren't independent: the hybrids start from r²SCAN's structures and spins, or from each other's, and try no other charge, and r²SCAN takes HSE06's band edges.", "formation_energy_from_the_elements_in_mid_gap": {"about": "The guest comes from its element at 0 K, and any atom that it replaces returns to its own, so no compound limits their chemical potentials. The Fermi level is in the middle of HSE06's gap, and each method has its own lowest charge there. The elements have r²SCAN's structures and magnetic orders in each method, but for weak moments and moves worth under 0.05 eV, and any change that r²SCAN found in a larger supercell is added in each. Unless it's noted otherwise, the r²SCAN and rev-vdW-DF2 values are VASP's, shifted by our DFT code's difference from it on single points in r²SCAN. The HSE06 value comes from the same code and supercells as its levels, with no dispersion forces. The rev-vdW-DF2 value comes from single points in VASP on r²SCAN's structures and spins, at each charge within 0.5 eV of the lowest in r²SCAN. HSE06's and rev-vdW-DF2's formation energies haven't been checked against measurements. HSE06's value rests on elemental Zr, and a hybrid is poorly suited to a metal with partly filled d bands.", "r²SCAN": {"program": "VASP, shifted towards our DFT code", "charge": 2, "energy_eV": 5.28}, "HSE06": {"program": "our DFT code", "charge": 2, "energy_eV": 5.33, "by_charge_with_fermi_level_at_valence_band_top_eV": {"+2": -4.24, "+1": 0.76, "0": 7.08, "−1": 15.21, "−2": 23.54, "−4": 40.85}}, "rev-vdW-DF2": {"program": "VASP, shifted towards our DFT code", "charge": 2, "energy_eV": 5.66}, "agreement": {"on_the_sign": "they agree", "spread_eV": 0.38, "spread_as_percent_of_the_mean_size": 7}}, "explaining_quantities": {"about": "These are for the first supercell, and the charges that came out stable, except those whose energy is only an estimate. Each functional relaxes from the last one's structure, and stops once it's predicted to gain under 8 meV more (16 in r²SCAN, after its first step), so distances may be a few hundredths of an Å off its own minimum, or still the last one's. One k-point can split bonds that should be equal, by as much as 6% for a soft centre in a narrow gap, and so a splitting of that size doesn't show a real distortion. A guest's move off its site may be false too. Orbitals are Kohn–Sham ones at the supercell's one k-point, which misses the band edges, and count from that functional's own valence-band top with no correction for the cell's charge, so they aren't transition levels. The nearest atoms needn't all be bonded.", "host_band_edges_on_r²SCAN's_structure_with_the_mean_potentials_aligned": {"r²SCAN": {"valence_band_top_eV": 0.0, "conduction_band_bottom_eV": 8.57}, "HSE06": {"valence_band_top_eV": -0.89, "conduction_band_bottom_eV": 8.67}}, "host_static_permittivity_in_r²SCAN_principal_values": [6.7, 6.7, 7.5], "r²SCAN": {"moments_and_shares": "within VASP's atomic spheres", "nearest_atoms_of_the_replaced_atom_Å": {"O": [1.64, 1.64, 1.64, 1.65]}, "by_charge": {"+2": {"nearest_atoms_Å": {"O": [1.93, 1.93, 1.94, 1.96]}, "guest_off_its_site_Å": 0.12, "largest_move_of_a_host_atom_Å": 0.32, "the_cell's_moment_μB": 0, "highest_filled_orbital": {"eV": -0.31, "percent_on_the_guest": 0}, "lowest_empty_orbital": {"eV": 5.18, "percent_on_the_guest": 81}}, "+1": {"nearest_atoms_Å": {"O": [1.96, 1.99, 2.03, 2.08, 2.4]}, "guest_off_its_site_Å": 0.2, "largest_move_of_a_host_atom_Å": 0.44, "the_cell's_moment_μB": 1, "moment_on_the_guest_μB": 0.7, "highest_filled_orbital": {"eV": 5.07, "percent_on_the_guest": 82}, "lowest_empty_orbital": {"eV": 5.83, "percent_on_the_guest": 82}}, "0": {"nearest_atoms_Å": {"O": [2.04, 2.04, 2.05, 2.17, 2.4]}, "guest_off_its_site_Å": 0.26, "largest_move_of_a_host_atom_Å": 0.47, "the_cell's_moment_μB": 2, "moment_on_the_guest_μB": 1.28, "highest_filled_orbital": {"eV": 5.8, "percent_on_the_guest": 80}, "lowest_empty_orbital": {"eV": 7.79, "percent_on_the_guest": 77}}, "-1": {"nearest_atoms_Å": {"O": [2.03, 2.05, 2.05, 2.26, 2.4], "Be": [2.33, 2.47]}, "guest_off_its_site_Å": 0.48, "largest_move_of_a_host_atom_Å": 0.64, "the_cell's_moment_μB": 1, "moment_on_the_guest_μB": 0.62, "highest_filled_orbital": {"eV": 5.56, "percent_on_the_guest": 74}, "lowest_empty_orbital": {"eV": 7.22, "percent_on_the_guest": 72}}, "-2": {"nearest_atoms_Å": {"O": [2.05, 2.07, 2.09, 2.31, 2.46], "Be": [2.28, 2.38, 2.55]}, "guest_off_its_site_Å": 0.51, "largest_move_of_a_host_atom_Å": 0.77, "the_cell's_moment_μB": 0, "highest_filled_orbital": {"eV": 6.55, "percent_on_the_guest": 67}, "lowest_empty_orbital": {"eV": 8.11, "percent_on_the_guest": 64}}, "-4": {"nearest_atoms_Å": {"O": [2.04, 2.04, 2.04, 2.25], "Be": [2.37, 2.37, 2.37]}, "guest_off_its_site_Å": 0.38, "largest_move_of_a_host_atom_Å": 0.81, "the_cell's_moment_μB": 0, "highest_filled_orbital": {"eV": 5.17, "percent_on_the_guest": 33}, "lowest_empty_orbital": {"eV": 7.99, "percent_on_the_guest": 65}}}}, "HSE06": {"moments_and_shares": "Hirshfeld's and Voronoi's, in our DFT code", "nearest_atoms_of_the_replaced_atom_Å": {"O": [1.64, 1.64, 1.64, 1.65]}, "by_charge": {"+2": {"nearest_atoms_Å": {"O": [1.92, 1.91, 1.93, 1.95]}, "guest_off_its_site_Å": 0.13, "largest_move_of_a_host_atom_Å": 0.31, "the_cell's_moment_μB": 0, "highest_filled_orbital": {"eV": -0.33, "percent_on_the_guest": 0}, "lowest_empty_orbital": {"eV": 6.45, "percent_on_the_guest": 60}}, "+1": {"nearest_atoms_Å": {"O": [1.94, 1.99, 2.01, 2.09, 2.37]}, "guest_off_its_site_Å": 0.23, "largest_move_of_a_host_atom_Å": 0.43, "the_cell's_moment_μB": 1, "moment_on_the_guest_μB": 0.68, "highest_filled_orbital": {"eV": 5.21, "percent_on_the_guest": 62}, "lowest_empty_orbital": {"eV": 7.17, "percent_on_the_guest": 58}}, "0": {"nearest_atoms_Å": {"O": [2.03, 2.03, 2.04, 2.17, 2.38]}, "guest_off_its_site_Å": 0.28, "largest_move_of_a_host_atom_Å": 0.47, "the_cell's_moment_μB": 2, "moment_on_the_guest_μB": 1.26, "highest_filled_orbital": {"eV": 6.08, "percent_on_the_guest": 58}, "lowest_empty_orbital": {"eV": 8.93, "percent_on_the_guest": 47}}, "-1": {"nearest_atoms_Å": {"O": [2.03, 2.04, 2.05, 2.27, 2.37], "Be": [2.33, 2.46]}, "guest_off_its_site_Å": 0.51, "largest_move_of_a_host_atom_Å": 0.7, "the_cell's_moment_μB": 1, "moment_on_the_guest_μB": 0.63, "highest_filled_orbital": {"eV": 5.81, "percent_on_the_guest": 53}, "lowest_empty_orbital": {"eV": 8.3, "percent_on_the_guest": 45}}, "-2": {"nearest_atoms_Å": {"O": [2.05, 2.07, 2.09, 2.33, 2.44], "Be": [2.26, 2.36, 2.55]}, "guest_off_its_site_Å": 0.54, "largest_move_of_a_host_atom_Å": 0.8, "the_cell's_moment_μB": 0, "highest_filled_orbital": {"eV": 6.84, "percent_on_the_guest": 45}, "lowest_empty_orbital": {"eV": 9.22, "percent_on_the_guest": 40}}, "-4": {"nearest_atoms_Å": {"O": [2.02, 2.03, 2.03, 2.25], "Be": [2.37, 2.38, 2.38]}, "guest_off_its_site_Å": 0.38, "largest_move_of_a_host_atom_Å": 0.82, "the_cell's_moment_μB": 0, "highest_filled_orbital": {"eV": 5.5, "percent_on_the_guest": 22}, "lowest_empty_orbital": {"eV": 9.14, "percent_on_the_guest": 42}}}}, "DD-RSH-CAM": {"moments_and_shares": "Hirshfeld's and Voronoi's, in our DFT code", "nearest_atoms_of_the_replaced_atom_Å": {"O": [1.64, 1.64, 1.64, 1.65]}, "by_charge": {"+2": {"nearest_atoms_Å": {"O": [1.91, 1.91, 1.91, 1.96, 2.39]}, "guest_off_its_site_Å": 0.14, "largest_move_of_a_host_atom_Å": 0.31, "the_cell's_moment_μB": 0, "highest_filled_orbital": {"eV": -0.36, "percent_on_the_guest": 0}, "lowest_empty_orbital": {"eV": 8.81, "percent_on_the_guest": 60}}, "+1": {"nearest_atoms_Å": {"O": [1.94, 1.99, 2.01, 2.09, 2.35]}, "guest_off_its_site_Å": 0.23, "largest_move_of_a_host_atom_Å": 0.42, "the_cell's_moment_μB": 1, "moment_on_the_guest_μB": 0.69, "highest_filled_orbital": {"eV": 5.56, "percent_on_the_guest": 64}, "lowest_empty_orbital": {"eV": 9.52, "percent_on_the_guest": 58}}, "0": {"nearest_atoms_Å": {"O": [2.04, 2.04, 2.04, 2.17, 2.4]}, "guest_off_its_site_Å": 0.24, "largest_move_of_a_host_atom_Å": 0.46, "the_cell's_moment_μB": 2, "moment_on_the_guest_μB": 1.31, "highest_filled_orbital": {"eV": 6.57, "percent_on_the_guest": 61}, "lowest_empty_orbital": {"eV": 11.38, "percent_on_the_guest": 45}}, "-1": {"nearest_atoms_Å": {"O": [2.02, 2.03, 2.05, 2.28, 2.37], "Be": [2.33, 2.48]}, "guest_off_its_site_Å": 0.52, "largest_move_of_a_host_atom_Å": 0.72, "the_cell's_moment_μB": 1, "moment_on_the_guest_μB": 0.66, "highest_filled_orbital": {"eV": 6.37, "percent_on_the_guest": 28}, "lowest_empty_orbital": {"eV": 10.65, "percent_on_the_guest": 44}}, "-2": {"nearest_atoms_Å": {"O": [2.05, 2.06, 2.1, 2.33, 2.45], "Be": [2.27, 2.38]}, "guest_off_its_site_Å": 0.54, "largest_move_of_a_host_atom_Å": 0.8, "the_cell's_moment_μB": 0, "highest_filled_orbital": {"eV": 7.54, "percent_on_the_guest": 47}, "lowest_empty_orbital": {"eV": 11.5, "percent_on_the_guest": 38}}, "-4": {"nearest_atoms_Å": {"O": [2.01, 2.02, 2.02, 2.25], "Be": [2.4, 2.4, 2.4]}, "guest_off_its_site_Å": 0.38, "largest_move_of_a_host_atom_Å": 0.82, "the_cell's_moment_μB": 0, "highest_filled_orbital": {"eV": 6.15, "percent_on_the_guest": 22}, "lowest_empty_orbital": {"eV": 11.45, "percent_on_the_guest": 41}}}}}, "structure": {"host": {"relaxed_in": "r²SCAN", "relaxed_by": "our DFT code", "cell": {"a": 2.691, "c": 4.371}, "sites": [["Be", "2b", "1/3", "2/3", 0], ["O", "2b", "1/3", "2/3", 0.3777]], "starting_structure": "a measured one from the Crystallography Open Database"}, "defect_in_r²SCAN": {"supercell_vectors_Å": [[6.727, 6.991, 0.0], [-2.691, 9.321, 0.0], [4.036, 2.33, 8.741]], "the_16_nearest_atoms_from_the_guest_by_charge_Å": {"+2": [["O", -1.61, -0.92, -0.5], ["O", 1.61, -0.92, -0.51], ["O", 0.0, 1.87, -0.51], ["O", 0.0, 0.01, 1.96], ["O", 0.0, 0.01, -2.44], ["Be", -1.46, -0.83, -2.18], ["Be", 1.45, -0.83, -2.19], ["Be", 0.0, 1.69, -2.19], ["Be", 1.41, -2.45, 0.13], ["Be", -2.84, 0.02, 0.13], ["Be", -1.44, -2.45, 0.13], ["Be", 1.43, 2.46, 0.13], ["Be", 2.85, 0.0, 0.13], ["Be", -1.41, 2.48, 0.13], ["Be", 1.41, -0.81, 2.39], ["Be", -1.42, -0.81, 2.39]], "+1": [["O", -1.67, -0.93, -0.45], ["O", 1.73, -0.87, -0.45], ["O", 0.07, 1.98, -0.45], ["O", 0.04, 0.05, 2.08], ["O", 0.04, 0.06, -2.4], ["Be", -1.43, -0.79, -2.1], ["Be", 1.52, -0.79, -2.08], ["Be", 0.05, 1.75, -2.07], ["Be", 1.47, -2.36, 0.2], ["Be", -1.41, -2.4, 0.2], ["Be", -2.8, 0.05, 0.2], ["Be", -1.32, 2.51, 0.2], ["Be", 2.87, 0.04, 0.2], ["Be", 1.45, 2.49, 0.2], ["Be", -1.34, -0.74, 2.46], ["Be", 1.42, -0.74, 2.44]], "0": [["O", 0.01, 2.0, -0.39], ["O", -1.73, -1.0, -0.39], ["O", 1.75, -1.0, -0.4], ["O", 0.0, 0.0, 2.17], ["O", 0.01, 0.0, -2.4], ["Be", -1.45, -0.84, -1.98], ["Be", 0.01, 1.68, -1.98], ["Be", 1.47, -0.85, -1.99], ["Be", -2.8, -0.02, 0.26], ["Be", 1.39, 2.44, 0.26], ["Be", 1.43, -2.42, 0.26], ["Be", -1.36, 2.46, 0.26], ["Be", -1.45, -2.42, 0.27], ["Be", 2.82, -0.05, 0.27], ["Be", -1.35, -0.78, 2.49], ["Be", 0.0, 1.57, 2.49]], "-1": [["O", -1.66, -1.15, -0.16], ["O", 1.71, -1.1, -0.22], ["O", 0.07, 2.05, 0.01], ["O", 0.03, -0.08, 2.26], ["Be", -0.02, 1.72, -1.58], ["O", 0.13, -0.5, -2.34], ["Be", -1.37, -0.98, -1.81], ["Be", 1.52, -1.04, -1.85], ["Be", -2.73, -0.15, 0.49], ["Be", -1.34, 2.41, 0.55], ["Be", -2.09, 1.17, -1.54], ["Be", 1.48, 2.38, 0.54], ["Be", 2.83, -0.17, 0.45], ["O", -2.56, 1.43, 0.01], ["Be", 1.45, -2.51, 0.45], ["Be", -1.38, -2.54, 0.48]], "-2": [["O", 1.71, -1.11, -0.19], ["O", 0.06, 2.07, 0.06], ["O", -1.72, -1.18, -0.11], ["Be", 0.06, 1.7, -1.52], ["O", 0.04, -0.06, 2.3], ["Be", -1.35, -0.92, -1.73], ["O", 0.11, -0.58, -2.39], ["Be", 1.5, -0.99, -1.82], ["Be", -1.98, 1.12, -1.49], ["Be", -2.73, -0.15, 0.52], ["Be", -1.35, 2.41, 0.58], ["Be", 1.46, 2.38, 0.57], ["Be", 2.8, -0.16, 0.48], ["Be", 1.43, -2.51, 0.48], ["O", -2.56, 1.43, 0.03], ["Be", -1.39, -2.53, 0.52]], "-4": [["O", -1.77, -1.01, 0.12], ["O", 0.0, 2.03, 0.12], ["O", 1.76, -1.03, 0.11], ["O", 0.01, 0.01, 2.25], ["Be", -1.08, -0.64, -2.01], ["Be", 0.01, 1.27, -2.0], ["Be", 1.12, -0.63, -1.99], ["Be", -2.01, 1.17, -1.56], ["Be", 0.0, -2.34, -1.57], ["Be", 2.04, 1.17, -1.57], ["Be", -1.44, -2.42, 0.46], ["Be", -2.82, -0.02, 0.48], ["Be", 1.39, 2.46, 0.46], ["Be", 1.43, -2.44, 0.48], ["Be", 2.83, -0.06, 0.47], ["Be", -1.37, 2.48, 0.48]]}}}, "notes": {"on all the methods": ["Charges from +2 to −4 were calculated, in a supercell of 104 atoms whose images lie 9.7 Å apart. There, at one mean-value k-point, away from Γ, VASP relaxed 91 defect structures with PBEsol, and then, with r²SCAN, the best at each charge that the defect held. A relaxation stops, often at its first step in the second functional, once it is predicted to gain under 4 meV more in the first or 8 meV in the second (16 after its first step), and that gain is counted. One that runs out of steps may have up to 50 meV left. The size correction (after Kumagai and Oba) uses a static permittivity of 6.7 to 7.5 by axis. Of the structures in PBEsol, 60 began from random distortions, at charges of +2, +1, 0, −1, −2, −3 and −4. Where PBEsol left other forms near the best there, the lowest few were relaxed in r²SCAN too. Last, three in PBEsol began from the best structure of a nearby charge. That stage found no clearly lower state that is counted.", "Only the nearest neighbours are listed, so longer bonds may be left out.", "Every value leaves out spin–orbit coupling, which in r²SCAN hardly changes the host's gap.", "The host was relaxed with its symmetry kept. On a coarser k-mesh that both codes took, VASP's gap with the supercell's PAW files differs from our DFT code's in HSE06 by +0.000 eV (+0.0%), and in DD-RSH-CAM by −0.006 eV (−0.1%).", "DD-RSH-CAM's share of exact exchange comes from the electronic permittivity in r²SCAN, and wasn't made self-consistent. Fitted to the screening in the random-phase approximation on r²SCAN's bands, its inverse range is 1.55 Å⁻¹.", "The search can still miss a lower structure. In 91 settled defects of a random sample, twelve further random starting structures at each charge that they held lowered the least energy at some Fermi level by over 0.1 eV in 11, in r²SCAN's first supercell. The median of those falls was 0.4 eV (17% of the gap), and the largest 1.9 eV. Counting unstable charges too, 27 of 424 states fell by over 0.1 eV. This record's values include no such further random structures.", "To scale any error here, 0.1 eV is 1% of this crystal's gap in HSE06. The tests and other runs of ours that the methods' notes cite mostly used earlier builds of the programs."], "on r²SCAN": ["Aligned by the mean electrostatic potential, HSE06's valence-band top lies 0.89 eV below r²SCAN's, and its conduction-band bottom 0.10 eV above r²SCAN's, whose gap is 8.57 eV with the supercell's settings. Unless it is said below, a deep level stays put while those edges move, so its depth changes by that edge's shift.", "With r²SCAN, VASP also relaxed the states that are stable or nearly so in a larger supercell, of 224 atoms whose images lie 12.5 Å apart, and corrected them likewise. That changed their energies by −0.17 eV at +2, −0.14 eV at +1, −0.15 eV at 0, −0.17 eV at −1, −0.18 eV at −2, −0.28 eV at −3 and −0.29 eV at −4. The results include those changes, while the structures and the relaxation that follows a capture are the first cell's. Any other charge takes the change of the nearest one that was repeated. Counting from the valence-band top, the first cell alone gave (+2/+1) at 5.16 eV; (+1/0) at 6.42 eV; (0/−1) at 8.33 eV; (−1/−2) at 8.51 eV; (−2/−4) at 8.93 eV. A still larger cell might move the formation energy by up to as much again, either way.", "The level (−2/−4) takes more than one electron at once, but there the charge −3 lies 0.06 eV higher, so near that a negative U isn't shown.", "At a charge of +2, it has 4 O at 1.93 to 1.96 Å, where Be had 4 O at 1.64 Å. At a charge of +1, with one unpaired electron and 89% of the atoms' spin on one Zr, it has 4 O at 1.96 to 2.08 Å, where Be had 4 O at 1.64 Å. At a charge of 0, with two unpaired electrons and 86% of the atoms' spin on one Zr, it has 5 O at 2.04 to 2.40 Å, where Be had 4 O at 1.64 Å, and lies 0.3 Å off the site. At a charge of −1, with one unpaired electron and 79% of the atoms' spin on one Zr, it has 5 O at 2.03 to 2.40 Å and 2 Be at 2.33 to 2.47 Å, where Be had 4 O at 1.64 Å, and lies 0.5 Å off the site. At a charge of −2, it has 5 O at 2.05 to 2.46 Å and 2 Be at 2.28 to 2.38 Å, where Be had 4 O at 1.64 Å, and lies 0.5 Å off the site, and one Be atom has moved 0.8 Å towards the defect's site.", "At a charge of +1 the defect can capture a hole from the valence-band top, which frees 5.19 eV. The atoms then move, by 1.2 amu^½ Å in mass-weighted distance, and give 1.13 eV to phonons, so the emission peaks at 4.06 eV. Of that relaxation, 0.43 eV is the correction for the cell's size, mostly for the ions' polarisation beyond it. The motion and its forces are only those within the cell. By the forces that set off that motion, the phonons' mean energy is 103 meV, and so the Huang–Rhys factor is 11. That makes the band 0.80 eV wide at half its height in the cold, and 0.82 eV at 300 K. The two states' parabolas cross 3.7 eV up, which is the classical barrier to capture without light. Any error in HSE06's gap passes into these energies. Stiff modes rule the phonons' mean energy, so the Huang–Rhys factor is a lower bound. This isn't the light of a transition within Zr's own d or f shells, which wasn't calculated. The hole is taken from its band's edge, though by this method it first traps itself in this crystal, by 0.62 eV, which would lower the zero-phonon line by as much. In our tests of an earlier version of this method in GaN, emission peaks were 0.15 to 0.9 eV too low, or 4 to 26% of its gap.", "Where Zr has a partly filled d or f shell, its levels are less sure, since r²SCAN misplaces such a shell. The search stops at a charge of −4, though the defect may have room for more electrons. So a level may be missing, and the formation energy too high where the Fermi level is high.", "O₂ is taken as no richer than at 1000 K and 1 bar, and all else is at 0 K. With the Fermi level less than 2.20 eV above the valence-band top its energy is below zero, so it would form until it had pushed the Fermi level back.", "The supercell's shape and volume were held, and the strain around this Zr reaches its images, so the formation energies may be too high or too low.", "The size correction reaches 2.7 eV in the first supercell, so the energy at a charge of +2 and −4 is less sure. The charge −1 is stable by only 0.10 eV, which is within this method's error, so it may not be stable at all. Its structure at a charge of −4 isn't described here, and may differ by bonds that are broken or made. HSE06 often makes so wide a gap too narrow, by a few tenths of an eV or, in the widest, by over 2 eV, so levels may lie further from one edge or both than is given, and one just inside the true gap may be missed. The edges' error also passes into the formation energies of charged states, and of those with a shallow or localised carrier.", "The chemical potentials rest on energies at 0 K in r²SCAN, by our DFT code, of the elements, the host and any competing phases, each relaxed within its symmetry and searched for lower magnetic states in small cells. Those phases were picked from lists of known and predicted crystals by earlier calculations and learned potentials' estimates, so one may have been missed. Unmeasured cells that seem to be only the host with a little of the guest weren't counted.", "The formation energy depends only on the difference between the two chemical potentials, and other pairs may give the same."], "on HSE06": ["Our DFT code then relaxed the perfect cell and eight of the defect's structures in HSE06, on the same lattice. The perfect cell's atoms hardly moved. The valence-band top and the gap of 9.56 eV are HSE06's by our DFT code for the crystal's own cell, whose atoms were relaxed likewise, but on a k-mesh and with its symmetry kept. That hardly changed the gap.", "At each structure's end our DFT code searched for a lower electronic state, with the net spin free. The atoms were held in that search, so it can miss a state that is lower only once they have moved. For the states that count it found none more than 0.03 eV lower.", "With r²SCAN, VASP also relaxed the states that are stable or nearly so in a larger supercell, of 224 atoms whose images lie 12.5 Å apart, and corrected them likewise. That changed their energies by −0.17 eV at +2, −0.14 eV at +1, −0.15 eV at 0, −0.17 eV at −1, −0.18 eV at −2, −0.28 eV at −3 and −0.29 eV at −4. HSE06 wasn't run in that cell, and its energies at those charges are given the same changes. Any other charge takes the change of the nearest one that was repeated.", "As the Fermi level rises through the gap, the defect's charge goes from +2 to +1, then 0, then −1, then −2, then −4. (+2/+1) lies 5.00 eV above the valence-band top and 4.57 eV below the conduction-band bottom. (+1/0) lies 6.32 eV above the valence-band top and 3.25 eV below the conduction-band bottom. (0/−1) lies 8.13 eV above the valence-band top and 1.44 eV below the conduction-band bottom. (−1/−2) lies 8.34 eV above the valence-band top and 1.23 eV below the conduction-band bottom. (−2/−4) lies 8.66 eV above the valence-band top and 0.91 eV below the conduction-band bottom. It takes more than one electron at once (negative U), and there the charge −3 lies 0.14 eV higher.", "Counting from the valence-band top, the study from r²SCAN's energies, in the same gap, has (+2/+1) at 5.19 eV; (+1/0) at 6.42 eV; (0/−1) at 8.30 eV; (−1/−2) at 8.50 eV; (−2/−4) at 8.88 eV.", "At a charge of +2, it has 4 O at 1.91 to 1.95 Å, where Be had 4 O at 1.64 Å. At a charge of +1, with one unpaired electron and 68% of the atoms' spin on one Zr, it has 5 O at 1.94 to 2.37 Å, where Be had 4 O at 1.64 Å. At a charge of 0, with two unpaired electrons and 63% of the atoms' spin on one Zr, it has 5 O at 2.03 to 2.38 Å, where Be had 4 O at 1.64 Å, and lies 0.3 Å off the site. At a charge of −1, with one unpaired electron and 61% of the atoms' spin on one Zr, it has 5 O at 2.03 to 2.37 Å and 2 Be at 2.33 to 2.46 Å, where Be had 4 O at 1.64 Å, and lies 0.5 Å off the site, and one Be atom has moved 0.7 Å towards the defect's site. At a charge of −2, it has 5 O at 2.05 to 2.44 Å and 2 Be at 2.26 to 2.36 Å, where Be had 4 O at 1.64 Å, and lies 0.5 Å off the site, and one Be atom has moved 0.8 Å towards the defect's site.", "The defect's own relaxation in HSE06 gained 0.01 eV at +2, 0.02 eV at +1, 0.01 eV at 0, 0.02 eV at −1, 0.02 eV at −2, 0.03 eV at −3 and 0.02 eV at −4.", "At a charge of +1 the defect can capture a hole from the valence-band top, which frees 5.00 eV. The atoms then move, by 1.3 amu^½ Å in mass-weighted distance, and give 1.14 eV to phonons, so the emission peaks at 3.86 eV. Of that relaxation, 0.42 eV is the correction for the cell's size, mostly for the ions' polarisation beyond it. The motion and its forces are only those within the cell. By the forces that set off that motion, the phonons' mean energy is 103 meV, and so the Huang–Rhys factor is 11. That makes the band 0.81 eV wide at half its height in the cold, and 0.82 eV at 300 K. The two states' parabolas cross 3.3 eV up, which is the classical barrier to capture without light. Any error in HSE06's gap passes into these energies. Stiff modes rule the phonons' mean energy, so the Huang–Rhys factor is a lower bound. This isn't the light of a transition within Zr's own d or f shells, which wasn't calculated. This hybrid's light, as it's calculated here, wasn't checked against measurement.", "Where Zr has a partly filled d or f shell, its levels are less sure, since its starting structures and spins come from semilocal functionals, and a hybrid too can misplace such a shell. The search stops at a charge of −4, though the defect may have room for more electrons. So a level may be missing where the Fermi level is high.", "The charge −1 is stable by only 0.10 eV, which is within this method's error, so it may not be stable at all. HSE06 often makes so wide a gap too narrow, by a few tenths of an eV or, in the widest, by over 2 eV, so levels may lie further from one edge or both than is given, and one just inside the true gap may be missed."], "on DD-RSH-CAM": ["Our DFT code then relaxed the perfect cell and eight of the defect's structures in DD-RSH-CAM, on the same lattice. The perfect cell's atoms hardly moved. The valence-band top and the gap of 11.66 eV are DD-RSH-CAM's by our DFT code for the crystal's own cell, whose atoms were relaxed likewise, but on a k-mesh and with its symmetry kept. That narrowed the gap by 0.01 eV. DD-RSH-CAM's share of exact exchange falls from 100% at short range to 34% at long range, which is the inverse of the crystal's electronic permittivity, and is half way between at 0.3 Å.", "At each structure's end our DFT code searched for a lower electronic state, with the net spin free. The atoms were held in that search, so it can miss a state that is lower only once they have moved. For the states that count it found none more than 0.03 eV lower.", "With r²SCAN, VASP also relaxed the states that are stable or nearly so in a larger supercell, of 224 atoms whose images lie 12.5 Å apart, and corrected them likewise. That changed their energies by −0.17 eV at +2, −0.14 eV at +1, −0.15 eV at 0, −0.17 eV at −1, −0.18 eV at −2, −0.28 eV at −3 and −0.29 eV at −4. DD-RSH-CAM wasn't run in that cell, and its energies at those charges are given the same changes. Any other charge takes the change of the nearest one that was repeated.", "As the Fermi level rises through the gap, the defect's charge goes from +2 to +1, then 0, then −1, then −2, then −4. (+2/+1) lies 6.37 eV above the valence-band top and 5.29 eV below the conduction-band bottom. (+1/0) lies 7.74 eV above the valence-band top and 3.92 eV below the conduction-band bottom. (0/−1) lies 9.67 eV above the valence-band top and 1.99 eV below the conduction-band bottom. (−1/−2) lies 9.87 eV above the valence-band top and 1.80 eV below the conduction-band bottom. (−2/−4) lies 10.03 eV above the valence-band top and 1.63 eV below the conduction-band bottom. It takes more than one electron at once (negative U), and there the charge −3 lies 0.15 eV higher.", "Counting from the valence-band top, the study from r²SCAN's energies, in HSE06's gap of 9.6 eV, has (+2/+1) at 5.19 eV; (+1/0) at 6.42 eV; (0/−1) at 8.30 eV; (−1/−2) at 8.50 eV; (−2/−4) at 8.88 eV. That puts (+2/+1) 4.38 eV, (+1/0) 3.15 eV, (0/−1) 1.26 eV, (−1/−2) 1.06 eV and (−2/−4) 0.69 eV below HSE06's conduction-band bottom.", "At a charge of +2, it has 4 O at 1.91 to 1.96 Å, where Be had 4 O at 1.64 Å. At a charge of +1, with one unpaired electron and 70% of the atoms' spin on one Zr, it has 5 O at 1.94 to 2.35 Å, where Be had 4 O at 1.64 Å. At a charge of 0, with two unpaired electrons and 65% of the atoms' spin on one Zr, it has 5 O at 2.04 to 2.40 Å, where Be had 4 O at 1.64 Å. At a charge of −1, with one unpaired electron and 63% of the atoms' spin on one Zr, it has 5 O at 2.02 to 2.37 Å and 1 Be at 2.33 Å, where Be had 4 O at 1.64 Å, and lies 0.5 Å off the site, and one Be atom has moved 0.7 Å towards the defect's site. At a charge of −2, it has 5 O at 2.05 to 2.45 Å and 2 Be at 2.27 to 2.38 Å, where Be had 4 O at 1.64 Å, and lies 0.5 Å off the site, and one Be atom has moved 0.8 Å towards the defect's site.", "The defect's own relaxation in DD-RSH-CAM gained 0.03 eV at +2, 0.03 eV at +1, 0.02 eV at 0, 0.05 eV at −1, 0.05 eV at −2, 0.10 eV at −3 and 0.07 eV at −4.", "At a charge of +1 the defect can capture a hole from the valence-band top, which frees 6.37 eV. The atoms then move, by 1.3 amu^½ Å in mass-weighted distance, and give 1.24 eV to phonons, so the emission peaks at 5.13 eV. Of that relaxation, 0.45 eV is the correction for the cell's size, mostly for the ions' polarisation beyond it. The motion and its forces are only those within the cell. By the forces that set off that motion, the phonons' mean energy is 105 meV, and so the Huang–Rhys factor is 12. That makes the band 0.85 eV wide at half its height in the cold, and 0.87 eV at 300 K. The two states' parabolas cross 5.3 eV up, which is the classical barrier to capture without light. Any error in DD-RSH-CAM's gap passes into these energies. Stiff modes rule the phonons' mean energy, so the Huang–Rhys factor is a lower bound. This isn't the light of a transition within Zr's own d or f shells, which wasn't calculated. This hybrid's light, as it's calculated here, wasn't checked against measurement.", "Where Zr has a partly filled d or f shell, its levels are less sure, since its starting structures and spins come from semilocal functionals, and a hybrid too can misplace such a shell. The search stops at a charge of −4, though the defect may have room for more electrons. So a level may be missing where the Fermi level is high.", "The charge −1 is stable by only 0.10 eV, which is within this method's error, so it may not be stable at all. In our tests on oxides of Zn, Cd or main-group metals, DD-RSH-CAM's gap was usually wider than the measured one, in nine of them by 0.7 eV on average. So this gap may be too wide, and levels may lie nearer one edge or both than is given."]}, "run_times": ["HSE06 single point, with a search for lower states, in our DFT code, 2 runs (104 atoms): 78 to 123 s each on 8 vCPUs (AMD EPYC).", "HSE06 relaxation, with a search for lower states, in our DFT code, 9 runs (104 atoms): 61 to 2,601 s each on 8 vCPUs (AMD EPYC, Intel Xeon).", "HSE06 band edges of the host in our DFT code, 2 runs (4 atoms): 5 to 6 s each on 16 vCPUs (AMD EPYC).", "HSE06 relaxation of the host's own cell in our DFT code (4 atoms): 7 s on 8 vCPUs (AMD EPYC).", "DD-RSH-CAM single point, with a search for lower states, in our DFT code, 2 runs (104 atoms): 112 to 230 s each on 8 vCPUs (AMD EPYC).", "DD-RSH-CAM relaxation, with a search for lower states, in our DFT code, 9 runs (104 atoms): 119 to 3,754 s each on 8 vCPUs (AMD EPYC, Intel Xeon).", "DD-RSH-CAM band edges of the host in our DFT code (4 atoms): 6 s on 16 vCPUs (AMD EPYC).", "DD-RSH-CAM relaxation of the host's own cell in our DFT code (4 atoms): 14 s on 8 vCPUs (AMD EPYC).", "DD-RSH-CAM band edges of the host in our DFT code (4 atoms): 28 s on 8 vCPUs (Intel Xeon).", "HSE06 single point of a reference in our DFT code, 2 runs (2 atoms): 10 to 41 s each on 8 vCPUs (AMD EPYC).", "r²SCAN single point, with a search for lower states, in our DFT code, 7 runs (104 atoms): 37 to 83 s each on 8 vCPUs (AMD EPYC, Intel Xeon).", "r²SCAN single point of a reference in our DFT code, 2 runs (2 atoms): 3 to 8 s each on 8 vCPUs (AMD EPYC).", "G₀W₀ of the host in our DFT code (4 atoms): 12 s on 16 vCPUs (Intel Xeon).", "G₀W₀ of a doped supercell in our DFT code, 3 runs (104 atoms): 37 to 126 s each on 16 vCPUs (AMD EPYC)."]}